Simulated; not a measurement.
{"formula": "GdGaF6", "space_group": "R-3", "property": "band gap", "method": {"name": "HSE06, without phonons or spin–orbit coupling", "program": "dft"}, "notes": ["The least direct gap is taken within one spin.", "HSE06 with spin–orbit coupling isn't set up here for magnets.", "Coordinates of k are in the reciprocal axes of the conventional cell.", "The remaining notes are on the crystal's structure and ground state.", "r²SCAN can choose the wrong magnetic order, or give one to a crystal that really has none."], "caution": "The crystal's structure or ground state is in some doubt; see the notes after the results.", "values": {"band_gap_eV": 8.95, "gap_type": "indirect", "valence_top_at": "zone-boundary point k = (0.5, 0, 0.5)", "conduction_bottom_at": "Γ", "least_direct_gap_eV": 9.11, "least_direct_gap_at": "Γ", "band_gap_with_spin_orbit_eV": null}, "structure": {"cell": {"a": 5.411, "c": 14.338}, "sites": [["Gd", "3a", 0, 0, 0], ["Ga", "3b", 0, 0, 0.5], ["F", "18f", 0.0315, 0.4042, 0.2432]], "relaxed_in": "r²SCAN", "starting_structure": "a calculated one, made by putting other elements into a structure from the Materials Project or the Crystallography Open Database and relaxing it with the learned potential PET-OMat"}, "ground_state": {"method": "r²SCAN", "program": "dft", "energy_above_hull_meV_per_atom": 56, "band_gap_eV": 6.33, "magnetic_order": "ferromagnetic", "kind_of_order_is_decided_in_this_method": false}, "notes_on_the_results": {"notes": ["Both edges belong to the majority spin.", "The remaining notes are on the crystal's structure and ground state.", "The magnetic order is undecided, since the lowest states are too close to rank with confidence.", "The gap depends on the order: in r²SCAN and on the same k-points, another state, with opposed spins and no net moment, has a gap that is 0.06 eV wider."], "on_the_method": {"known_error": "In our tests on 19 halides to which it gave over 6 eV, HSE06 was 2 eV narrower than the measured gap on average."}}, "run_times": {"this_property": ["HSE06 single point with band energies (8 atoms, 50 k-points, bands at 3 k-points, spin-polarised): 14 s on 16 vCPUs (AMD EPYC)."]}}